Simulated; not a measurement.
{"formula": "Li4GeO4", "space_group": "Cmcm", "property": "doping limits", "method": {"name": "r²SCAN supercells of the charged native defects, at one k-point, corrected for their size, and set against HSE06's band edges", "program": "VASP 6.6.1, with our DFT code for the band edges and the permittivity, and pydefect 0.10.1 for the correction", "known_error": "Where two crystals' limits differed by 0.75 eV or more, the one with the lower value had reached the higher measured carrier density in 26 of 26 p-type pairs, mostly against three oxides, and 36 of 47 n-type ones, and in wide gaps the limits can be too hopeful by 0.7 eV or more."}, "notes": ["The limits are from vacancies of Li, Ge and O; the vacancy of a whole GeO₄ ion; interstitial Li, Ge and O; the antisites O on Li, O on Ge, Li on O, Ge on O, Ge on Li and Li on Ge. Net charges are in brackets, with any spin. With its electrons paired, each is taken at its usual charges, or, if it has none, at growing charges of both signs, up to one that is too great for it, and beyond 4 only as far as its ions' full charges lead. Unpaired electrons are tried where one of those states has a level for them. A listed state needn't be the defect's stable one anywhere in the gap, and at a high charge may include carriers that the host traps beside it. No molecular ion was calculated as an interstitial. The supercell has 72 atoms, and its images lie 9.5 Å apart. There, at one mean-value k-point, away from Γ, VASP relaxed 111 defect structures with PBEsol, and then, with r²SCAN, each defect's best at each charge that it held. A relaxation stops, often at its first step in the second functional, once it is predicted to gain under 4 meV more in the first or 8 meV in the second, and that gain is counted. One that runs out of steps may have up to 50 meV left. The size correction (after Kumagai and Oba) uses a static permittivity of 6.5 to 7.4 by axis.", "A limit is the Fermi level at which the first of these native defects costs nothing, and says nothing of whether a dopant dissolves or is shallow.", "The remaining notes are on the crystal's structure and ground state.", "The gap in r²SCAN is typically 20 to 30% too narrow, by our tests."], "caution": "Some of these results are doubtful; see the notes after them.", "structure": {"cell": {"a": 7.754, "b": 7.307, "c": 6.038}, "sites": [["Li", "8e", 0.1612, 0, 0], ["Li", "8g", 0.1474, 0.2721, 0.25], ["Ge", "4c", 0, 0.6601, 0.25], ["O", "8f", 0, 0.2042, 0.5067], ["O", "8g", 0.1951, 0.5366, 0.25]], "relaxed_in": "r²SCAN", "starting_structure": "a measured one from the Crystallography Open Database"}, "values": {"host_band_gap_eV": 6.19, "p_type_limit_above_valence_band_eV": 0.93, "n_type_limit_below_conduction_band_eV": 1.54, "growth_for_these_limits": "the best for each doping", "are_only_lower_bounds": true}, "ground_state": {"method": "r²SCAN", "program": "our DFT code", "energy_above_hull_meV_per_atom": 0, "magnetic_order": "none"}, "notes_on_the_results": {"notes": ["Aligned by the mean electrostatic potential, HSE06's valence-band top lies 0.83 eV below r²SCAN's, and its conduction-band bottom 0.31 eV above r²SCAN's, whose gap is 5.05 eV with the supercell's settings. The chemical potentials are bounded by the crystal's competing phases, calculated in our DFT code with r²SCAN at 0 K, and by O₂ at 1000 K and 1 bar, with free energies from CODATA and the NIST-JANAF tables. Any lower form of its own formula is ignored.", "p-type limit: 0.93 eV, counted from the valence-band top into the gap. With the Fermi level there, interstitial Li (+) costs nothing. This is in the growth that favours p-type doping most, with chemical potentials, counted from the elements at 0 K, of −2.73 eV for Li, −4.00 eV for Ge and −1.10 eV for O, in equilibrium with O₂ gas at 1000 K and 1 bar and solid Li₂GeO₃ from the Materials Project.", "In that growth, with the Fermi level at the valence-band top, the formation energies, in the order in which the donors would pin it, are −0.93 eV for interstitial Li (+), −2.29 eV for Ge on Li (3+), −1.41 eV for Li on O (3+), −0.90 eV for the O vacancy (2+), −0.72 eV for the GeO₄ vacancy (4+), 0.38 eV for Ge on Li (2+, spin 1/2), 1.20 eV for Ge on O (4+), 1.02 eV for interstitial Ge (3+, spin 1/2), 1.48 eV for interstitial Ge (4+), 0.80 eV for Li on O (2+, spin 1/2), 2.34 eV for Ge on O (5+, spin 1/2), 2.91 eV for Ge on O (6+), 1.59 eV for the GeO₄ vacancy (3+, spin 1/2), 2.31 eV for Ge on O (3+, spin 1/2), 2.95 eV for interstitial Ge (2+), 4.22 eV for Ge on O (2+), 2.17 eV for the O vacancy (+, spin 1/2), 2.42 eV for Ge on Li (+), 2.54 eV for Li on O (+), 3.16 eV for O on Li (+), 6.88 eV for O on Ge (2+), 6.16 eV for O on Ge (+, spin 1/2), 6.82 eV for interstitial Ge (+, spin 1/2) and 8.20 eV for Ge on O (+, spin 1/2). Where a defect costs more at a greater charge, by these energies it never takes that charge with the Fermi level in the gap. For a lower form of Ge on O (6+) there is only a rough estimate from PBEsol, by which it would pin the Fermi level later. Interstitial Li (+) has 6 O at 2.03 to 2.29 Å and 6 Li at 2.13 to 2.37 Å.", "n-type limit: 1.54 eV, counted from the conduction-band bottom into the gap. With the Fermi level there, the Li vacancy (−) costs nothing. This is in the growth that favours n-type doping most, with chemical potentials, counted from the elements at 0 K, of −1.11 eV for Li, 0.00 eV for Ge and −3.72 eV for O, in equilibrium with elemental Ge and solid Li₂O from the Materials Project.", "In that growth, with the Fermi level at the conduction-band bottom, the formation energies, in the order in which the acceptors would pin it, are −1.54 eV for the Li vacancy (−), −0.85 eV for O on Li (3−), −0.36 eV for Li on Ge (3−), −0.31 eV for the Ge vacancy (4−), 0.46 eV for interstitial O (2−), 1.29 eV for the Ge vacancy (3−, spin 1/2), 2.57 eV for O on Ge (6−), 1.29 eV for O on Li (2−, spin 1/2), 3.37 eV for O on Ge (5−, spin 1/2), 1.53 eV for Li on Ge (2−, spin 1/2), 3.23 eV for O on Ge (4−), 3.16 eV for Li on O (3−), 3.10 eV for Ge on O (2−), 3.25 eV for Li on O (2−, spin 1/2), 4.91 eV for O on Ge (3−, spin 1/2), 2.01 eV for Li on O (−), 3.02 eV for interstitial O (−, spin 1/2), 3.56 eV for Ge on O (−, spin 1/2), 7.54 eV for O on Ge (2−), 3.79 eV for O on Li (−) and 10.40 eV for O on Ge (−, spin 1/2). Where a defect costs more at a greater charge, by these energies it never takes that charge with the Fermi level in the gap. For a lower form of O on Ge (6−), a lower form of Li on O (3−) and Ge on O (4−) there is only a rough estimate from PBEsol, by which each would pin the Fermi level later. Around the Li vacancy (−), one Li atom nearby moves 1.2 Å, to lie between two empty sites, and then has 4 O at 1.89 to 2.21 Å.", "HSE06 often falls short in a gap this wide. DD-RSH-CAM, a hybrid whose exact exchange follows the crystal's screening in r²SCAN, puts the band edges 8.7 eV apart, by our DFT code and without spin–orbit coupling. In oxides that is often 0.5 eV or more too wide. With its edges in place of HSE06's, the same defects would give a p-type limit of 2.69 eV and an n-type limit of 2.24 eV. That can't be trusted across so large a difference, but the limits from HSE06 are probably too hopeful.", "O on Li (3+), O on Li (2+), O on Ge (4+) and O on Ge (3+) are left out, since each doesn't hold that charge here, and takes electrons from the valence band or from distant atoms. Whether a defect holds a charge was tested only in PBEsol or r²SCAN, so a state that is left out might be held with the Fermi level between r²SCAN's band edge and HSE06's.", "The remaining notes are on the crystal's structure and ground state.", "Learned potentials relaxed some other structures of this formula and put them higher, and DFT didn't calculate them, so one may still be lower."]}, "run_times": {"this_property": ["Our DFT code, r²SCAN single point (18 atoms, 60 k-points): 8 s on 4 vCPUs (Intel Xeon 6975P-C).", "Our DFT code, HSE06 single point (18 atoms, 32 k-points): 9 s on 16 vCPUs (AMD EPYC 9R45).", "Our DFT code, r²SCAN single point with band energies (18 atoms, 108 k-points, bands at 4 k-points): 9 s on 4 vCPUs (Intel Xeon 6975P-C).", "Our DFT code, r²SCAN DFPT Γ-point phonons, permittivity and Born charges with their ground state (18 atoms, 60 k-points, further k-points of its own for the field's response): 24 s on 16 vCPUs (AMD EPYC).", "pydefect, finite-size charge corrections, 156 runs: 2 to 5 s each on 4 vCPUs, summing to 8.1 min.", "Our DFT code, r²SCAN DFPT permittivity and Born charges with their ground state (18 atoms, 60 k-points, further k-points of its own for the field's response): 8 s on 16 vCPUs (AMD EPYC).", "Our DFT code, RPA@r²SCAN dielectric matrix at one q-point with its ground state (18 atoms, 4 k-points, 714 empty bands, 150 eV screening cutoff): 14 s on 16 vCPUs (AMD EPYC).", "Our DFT code, DD-RSH-CAM single point (18 atoms, 32 k-points): 26 s on 16 vCPUs (AMD EPYC).", "Its runs, timed or not, include those on the perfect crystal, and any on an element, but not those behind its hull of competing phases."]}}